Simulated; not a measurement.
{"formula": "YSc2Ru", "space_group": "P4/mmm", "property": "Mössbauer parameters", "of": {"nucleus": "99Ru"}, "method": {"name": "r²SCAN", "program": "dft", "known_error": "In our tests its isomer shifts missed 11 measured ones by 0.06 mm/s on average, of a range of 1.9."}, "notes": ["The parameters are for atoms at rest. Velocities are for the γ ray of 89.4 keV. The coupling is eQVzz, for the excited level's tabulated quadrupole moment Q of +231 mb (Stone, IAEA, INDC(NDS)-0833, 2021).", "The isomer shift is against Ru metal, from the density at the nucleus by a straight line that is fitted to the measured shifts of 11 sites. Four of those are complex ions, which we calculated in salts of our own choice. We haven't compared this nucleus's calculated couplings with measured ones."], "structure": {"cell": {"a": 3.257, "c": 8.563}, "sites": [["Y", "1a", 0, 0, 0], ["Sc", "2h", 0.5, 0.5, 0.3234], ["Ru", "1b", 0, 0, 0.5]], "relaxed_in": "r²SCAN", "starting_structure": "a calculated one from the Alexandria database"}, "values": {"sites": {"Ru": {"isomer_shift_mm_per_s": 0.01, "quadrupole_coupling_mm_per_s": 0.54, "Vzz_1e21_V_per_m2": 6.99, "asymmetry": 0, "Vzz_axis": "along c"}}}, "ground_state": {"method": "r²SCAN", "program": "dft", "energy_above_hull_meV_per_atom": 63, "magnetic_order": "none"}, "notes_on_the_results": {"notes": ["By Löwdin's projections, Ru's d orbitals hold 7.59 electrons, and dxy + dx²−y² − (dxz + dyz)/2 − dz² is −0.09, with z along the axis of Vzz. These counts move charge from anions to cations, so they compare only between sites with like neighbours, and to about 0.03 electron. A positive imbalance makes Vzz more positive, but uneven p orbitals, which aren't counted, often outweigh it."]}, "run_times": {"this_property": ["r²SCAN single point with electric field gradients (4 atoms, 11,250 k-points): 8 s on 16 vCPUs (AMD EPYC).", "r²SCAN single point with electric field gradients (4 atoms, 4,332 k-points): 28 s on 4 vCPUs (Intel Xeon).", "r²SCAN single point (4 atoms, 2,250 k-points): 24 s on 4 vCPUs (Intel Xeon).", "Together these used 5.6 vCPU-minutes."]}}